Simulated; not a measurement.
{"formula": "CaMgSe2", "space_group": "P4/mmm", "property": "band gap under pressure", "method": {"name": "r²SCAN, from cells of slightly less and more volume with the shape and atoms relaxed, at 0 K", "program": "dft", "known_error": "In our tests of r²SCAN on nine mostly stiff crystals without moments, the gap's dE/d ln V was on average 1.0 eV from the measured one and its dE/dP 7 meV per GPa, though a soft crystal's error per GPa can be many times that."}, "notes": ["The remaining notes are on the crystal's structure and ground state.", "The gap in r²SCAN is typically 20 to 30% too narrow, by our tests."], "values": {"gap_slope_with_pressure_meV_per_GPa": 24.2, "gap_slope_with_log_volume_eV": -1.39, "least_direct_gap_slope_with_log_volume_eV": -3.65, "hydrostatic_bulk_modulus_GPa": 57.4}, "structure": {"cell": {"a": 4.052, "c": 5.735}, "sites": [["Ca", "1a", 0, 0, 0], ["Mg", "1d", 0.5, 0.5, 0.5], ["Se", "1b", 0, 0, 0.5], ["Se", "1c", 0.5, 0.5, 0]], "relaxed_in": "r²SCAN", "starting_structure": "a calculated one from the Alexandria database"}, "ground_state": {"method": "r²SCAN", "program": "dft", "energy_above_hull_meV_per_atom": 71, "band_gap_eV": 1.97, "magnetic_order": "none"}, "notes_on_the_results": {"notes": ["With 2% less and more volume (steps of 0.02 in ln V), and the shape and atoms relaxed, the pressure changes by +1.20 and −1.10 GPa, which is a bulk modulus of 57.4 GPa. Each 1% of volume changes a by 0.33% and c by 0.33%.", "The r²SCAN gap changes by +27 meV when squeezed and by −28 meV when stretched, so dE/d ln V is −1.39 eV and dE/dP is 24.2 meV per GPa.", "The least direct gap changes by +73 meV when squeezed and by −73 meV when stretched, so its dE/d ln V is −3.65 eV and its dE/dP is 63.5 meV per GPa."]}, "run_times": {"this_property": ["r²SCAN relaxation in a fixed cell, 5 runs (4 atoms, 392 k-points, 1 step): 9 to 11 s each on 4 vCPUs (Intel Xeon), summing to 49 s.", "r²SCAN single point with band energies, 3 runs (4 atoms, 96 k-points, bands at 64 k-points): 9 s each on 4 vCPUs (Intel Xeon), summing to 27 s.", "Together these used 5.1 vCPU-minutes."]}}